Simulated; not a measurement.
{"formula": "Ce2Ru2Al", "space_group": "Cmce", "property": "orbital make-up of the electronic states", "method": {"name": "r²SCAN, with Löwdin's projections of the states", "program": "our DFT code", "known_error": "In our tests on 61 crystals, our DFT code and VASP agreed within 0.05 eV on a centre and 1 point on a share nine times in ten, but another choice of orbitals often changes a share by 10 to 60% of itself, and typically moves a centre by 0.1 eV, or by 0.3 for an early metal's d and 0.7 for a metal's p."}, "notes": ["Our DFT code projects the states on free atoms' orbitals, made orthogonal by Löwdin's method, and our own script averages over energy, so counts and shares are approximate.", "A shell's centre is the mean energy of the middle 80% of its filled states, over all its element's atoms, and its marks are the means around their 10% and 90% points. Its count includes its share of the bonds, so a formally empty shell has one too.", "Energies are from the Fermi level, and states are counted down to −12 eV, or −17 for Ce 5d and Al 3p. A shell may have gaps between its marks, so its centre is a mean and needn't be a level. Weight in a distant band can pull a mark far out, and the centre too.", "Densities of states are of both spins, and are converged to about 5%, except beside narrow peaks and in dips. Those at the Fermi level are averaged over about 0.1 eV, so beside a steep edge they take in its tail.", "The rest of the states lies in shells that aren't named, such as most elements' outer s, or in no orbital, as between the atoms. Most metals' empty p shells aren't projected on, so their neighbours' counts and shares take in part of that weight.", "The d shell of Ce is wide enough to take in part of the neighbours' states, so its weight in the filled states and at the Fermi level can be too high.", "These states are calculated without spin–orbit coupling, which would split Ce 4f.", "The remaining notes are on the crystal's structure and ground state.", "r²SCAN leaves the 4f electron of trivalent Ce at the Fermi level, which can make an insulator a metal. A partly filled 4f shell has several states in r²SCAN, and a calculation can end in one that is up to 0.1 eV per atom above the lowest."], "caution": "The crystal's structure or ground state is in some doubt; see the notes after the results.", "structure": {"cell": {"a": 5.882, "b": 10.481, "c": 6.644}, "sites": [["Ce", "8f", 0, 0.1583, 0.4292], ["Ru", "8e", 0.25, 0.378, 0.25], ["Al", "4a", 0, 0, 0]], "relaxed_in": "r²SCAN", "starting_structure": "a calculated one from the Materials Project"}, "values": {"filled_shells": {"Ce 5d": {"electrons_per_atom": 2.5, "centre_eV": -2.34, "lower_mark_eV": -4.4, "upper_mark_eV": -0.4}, "Ce 4f": {"electrons_per_atom": 1.0, "centre_eV": -1.19, "lower_mark_eV": -2.9, "upper_mark_eV": -0.1}, "Ru 4d": {"electrons_per_atom": 7.3, "centre_eV": -2.43, "lower_mark_eV": -3.8, "upper_mark_eV": -1.1}, "Al 3p": {"electrons_per_atom": 1.9, "centre_eV": -2.61, "lower_mark_eV": -3.9, "upper_mark_eV": -0.6}}, "states_at_the_fermi_level_per_eV_per_atom": 1.17, "mean_states_per_eV_per_atom_in_ranges_from_the_fermi_level": {"−1.5 to 0 eV": 0.83, "−0.3 to 0 eV": 0.99, "0 to 0.3 eV": 1.83, "0 to 1.5 eV": 3.85}, "shares_at_the_fermi_level_percent": {"Ce 4f": 52, "Ce 5d": 22, "Ru 4d": 10, "Al 3p": 9, "the rest": 8}, "states_at_the_fermi_level_per_eV_per_atom_of_its_element": {"Ce 5d": 0.64, "Ce 4f": 1.5, "Ru 4d": 0.3, "Al 3p": 0.51}}, "ground_state": {"method": "r²SCAN", "program": "our DFT code", "energy_above_hull_meV_per_atom": 67, "magnetic_order": "ferromagnetic", "kind_of_order_is_decided_in_this_method": false}, "notes_on_the_results": {"notes": ["Within 1.5 eV of the Fermi level the density of states, per eV and atom and averaged over about 0.1 eV, is highest (8.09) at +0.65 eV. It stays above half of that from +0.38 to +1.03 eV. Within 1.5 eV of the Fermi level it is lowest (0.44) at −0.70 eV.", "The remaining notes are on the crystal's structure and ground state.", "The magnetic order is undecided, since the lowest states are too close to rank with confidence. DFT often gives a metal weak moments that the real one lacks, so this one's may not be real."]}, "run_times": {"this_property": ["Our DFT code, r²SCAN single point with density of states (10 atoms, 294 k-points, 1,690-point k-mesh for the density of states, spin-polarised): 1.9 min on 16 vCPUs (AMD EPYC)."]}}